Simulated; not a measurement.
{"formula": "La4Mg5Co2", "space_group": "P2/m", "property": "magnetic ground state among collinear orders", "method": {"name": "r²SCAN", "program": "dft", "known_error": "On metals of V to Ni other than oxides and halides in our tests, it told rightly whether a magnet has a net moment or is an antiferromagnet in 82 of 96, made strong magnets' net moments 14% too large on average, and gave moments to 13 of 22 that have no magnetic order. Its competing phases and elements may have used any of our builds. Put on one zero, their energies agreed within 0.13 meV per atom in nine of ten, but about one magnetic run in fifty ended in another state."}, "notes": ["r²SCAN puts the magnetic metals Cr, Fe and Co too low in energy beside many of their compounds, so one that has been made can seem unstable, most of all where that element is among its competing phases."], "values": {"magnetic_order": "none", "kind_of_order_is_decided_in_this_method": true, "net_moment_μB_per_formula_unit": 0.0}, "structure": {"cell": {"a": 8.176, "b": 3.679, "c": 9.902, "beta": 94.85}, "sites": [["La", "2m", 0.3009, 0, 0.5514], ["La", "2m", 0.3357, 0, 0.1688], ["Mg", "1b", 0, 0.5, 0], ["Mg", "2n", 0.0441, 0.5, 0.328], ["Mg", "2n", 0.3123, 0.5, 0.8522], ["Co", "2n", 0.4155, 0.5, 0.3553]], "relaxed_in": "r²SCAN", "starting_structure": "a calculated one from the Alexandria database"}, "ground_state": {"method": "r²SCAN", "program": "dft", "energy_above_hull_meV_per_atom": 140}, "notes_on_the_results": {"notes": ["No lower state came from starting with parallel or opposed spins. The first, coarse run had moments, which died in the relaxation."]}}